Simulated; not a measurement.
{"formula": "SrCo2F6", "space_group": "P-31m", "property": "effective masses", "method": {"name": "r²SCAN+U without spin–orbit coupling or phonons, as the bare bands' conductivity masses, averaged over each edge's carriers at 300 K", "program": "The DFT code and BoltzTraP2 26.3.1"}, "notes": ["A carrier's mass is the harmonic mean over directions.", "The distance to the next band is the least at one k-point, among the states within 0.1 eV of the edge.", "A density-of-states mass is that of one band with both spins which would hold as many carriers.", "The moments are held in their order, which a real crystal may have lost at 300 K. Another order, even of nearly the same energy, can halve or double a heavy mass.", "Values are capped at 50 mₑ. A heavier mass is only rough, and the interpolation's noise can make it far too light.", "These masses can depend strongly on the U, and with the same U two codes differed by a quarter in one of our tests. Real carriers in such a crystal may hop as small polarons, which are left out.", "The remaining notes are on the crystal's structure and ground state.", "In our tests on five chlorides and bromides, the gap in r²SCAN with a U was up to 1.5 eV too narrow. We have tested no fluoride, whose gap may be several eV too narrow.", "r²SCAN+U can choose the wrong magnetic order, or give one to a crystal that really has none."], "caution": "Some of these results are doubtful; see the notes after them.", "structure": {"cell": {"a": 5.37, "c": 5.166}, "sites": [["Sr", "1a", 0, 0, 0], ["Co", "2d", "1/3", "2/3", 0.5], ["F", "6k", 0.358, 0, 0.2881]], "relaxed_in": "r²SCAN+U (U = 2.3 eV on Co)", "starting_structure": "a calculated one from the Alexandria database"}, "values": {"electron_mass_mₑ": "over 50", "electron_masses_by_direction_mₑ": {"in the ab plane": "over 50", "along c": "over 50"}, "electron_density_of_states_mass_mₑ": 26, "effective_density_of_conduction_states_at_300_K_per_cm3": 3.4e+21, "conduction_bottom_at": "Γ", "distance_to_the_next_conduction_band_of_its_spin_eV": 0.0, "distance_to_the_conduction_bottom_of_the_other_spin_eV": 0.37, "hole_mass_mₑ": 20, "hole_masses_by_direction_mₑ": {"in the ab plane": 15, "along c": "over 50"}, "hole_density_of_states_mass_mₑ": 15, "effective_density_of_valence_states_at_300_K_per_cm3": 1.5e+21, "valence_top_at": "Γ", "distance_to_the_next_valence_band_of_its_spin_eV": 0.0, "distance_to_the_valence_top_of_the_other_spin_eV": 0.69}, "ground_state": {"method": "r²SCAN+U", "program": "dft", "energy_above_hull_meV_per_atom": 27, "magnetic_order": "ferromagnetic", "kind_of_order_is_decided_in_this_method": false}, "notes_on_the_results": {"notes": ["Electrons, whose edge lies at Γ: 120 mₑ in the ab plane and 100 along c, with a harmonic mean of 110. Their density-of-states mass, that of one band with both spins which would hold as many carriers as all their valleys do, is 26.3 mₑ. Two bands of one spin meet at the edge. The other spin's edge lies about 0.37 eV higher.", "Holes, whose edge lies at Γ: 15.0 mₑ in the ab plane and 63 along c, with a harmonic mean of 20.1. Their density-of-states mass, that of one band with both spins which would hold as many carriers as all their valleys do, is 15.4 mₑ. Two bands of one spin meet at the edge. The other spin's edge lies about 0.69 eV lower.", "The remaining notes are on the crystal's structure and ground state.", "The magnetic order is undecided, since the lowest states are too close to rank with confidence."], "on_the_method": {"known_error": "We have no test on magnets or on bands as narrow as its electrons' and holes', whose masses depend strongly on the functional and the U, and whose real carriers often hop as small polarons."}}, "run_times": {"this_property": ["r²SCAN+U single point with band energies, 4 runs (9 atoms, 392 k-points, spin-polarised): from 9 s (bands at 65 k-points) to 16 s (bands at 320 k-points) on 16 vCPUs, summing to 51 s.", "BoltzTraP2, band interpolation and Boltzmann transport (9 atoms, 7 bands, 125 irreducible k-points): 5 s on 4 vCPUs (Intel Xeon).", "Together these used 14 vCPU-minutes."]}}